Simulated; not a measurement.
{"material": "amorphous AlNbO₄ on monolayer WSe₂", "family": "amorphous insulators on monolayer channels", "design": {"channel": "WSe2", "host": "Nb", "guest": "Al", "share": 0.5, "nitrogen": 0}, "what": "one periodic stack of amorphous AlNbO₄ and monolayer WSe₂, with two interfaces", "formula": "Al21Nb21W12H8O88Se24", "method": "A stack is periodic, with one perfect trigonal prismatic sheet of 12 formula units between the two faces of a film of the insulator. The film was melted and quenched alone by the learned potential PET-MAD, with every mass set to 25 u, and four hydrogens on each face, which extra anions balance (two H₂O in an oxide). Restraints kept it within 21 Å, the anions apart, and each hydrogen on an anion near its face. That potential, with D3's dispersion, laid the sheet on the film and set the stack's height. Then r²SCAN+rVV10 relaxed its atoms for up to about eight steps at Γ, and r²SCAN at one other k-point lined up the sheet and the film's middle by the potentials at their atoms. The insulator's edges are medians over 6 cells of the glass alone, which PET-MAD quenched and r²SCAN relaxed. They are from PBE0 with 1/ε∞ of exact exchange, in one snapshot of PET-MAD's zero-point and 300 K vibrations. The sheet is cut from the 2H crystal, as r²SCAN+rVV10 relaxes that. Its edges are the free sheet's in HSE06, each moved as spin–orbit coupling moves r²SCAN's. The code is our DFT code, but for the crystal, the spin–orbit shifts and the glass's ε∞, which are VASP's.", "check_against_measurements": {"summary": "This method failed its check, against 20 barriers for holes by photoemission on MoS₂ and WS₂ of one or more layers. A change of insulator was 1.31 eV off (root mean square), where 0.5 was allowed and predicting no change gives 1.28. The values were 1.0 eV off, and the worst, one each of TiO₂ and ZnO, 2.5 eV. Three changes of channel on silica were 0.95 eV off, against 0.57. Six conduction edges by internal photoemission were from 0.4 eV too low to 1.4 eV too high. These figures are from before hydrogen was tethered to the anions in the melt. The channel's gap, which the barrier for electrons subtracts, is unchecked, as are the density, the permittivity and the bonds.", "properties": {}}, "caveats": ["The barriers rest on the dipoles of the film's faces, which the potential and the assumed amount of hydrogen set, and the standard errors leave that out. The potential feels no long-range field, and nothing keeps a film unpolarised. So a stack's barriers are for the film's middle, between faces whose own can differ by 2 eV. An insulator that is grown on a sheet may meet it quite differently, and its screening of the sheet's gap isn't included.", "A stack has a gap if r²SCAN gives it over 0.3 eV at its one k-point. The others are averaged in, and the mean is unsound if they are the majority.", "By our own rule, a cell is partly crystallised if its cations' strongest Bragg peak is over half a perfect crystal's. Glassy ones have 0.15 to 0.4 of it, and some lie between.", "The hybrid's gaps of these glasses can miss those of real films by about 2 eV either way. Silica's is 9.9 eV against a measured 8.9 (Afanas'ev and Stesmans, 2000).", "The quick quench leaves defects in some films, such as molecules of water, or silicon with under four anions."], "this_stack": {"electron_barrier_ev": 0.044, "hole_barrier_ev": 4.056, "r2scan_gap_at_one_k_point_ev": 0.959}, "mean_of_all_stacks": {"electron_barrier_ev": 0.143, "hole_barrier_ev": 3.961, "percent_with_a_gap": 93.75}, "partly_crystallised": false, "strongest_bragg_peak_of_the_cations": 0.202, "closest_pair_across_without_hydrogen": {"atoms": "Se–O", "angstrom": 3.01}, "hydrogens_on_no_anion": 0, "oxygens_with_two_or_more_hydrogens": 1, "quench_ps": 14.4, "structure_from_learned_potential": {"lattice_angstrom": [[11.424, 0.0, 0.0], [-5.712, 9.894, 0.0], [0.0, 0.0, 27.375]], "sites_fractional": [["W", 0.1712, 0.6632, 0.055], ["Se", 0.8384, 0.3279, 0.9937], ["Se", 0.8382, 0.3297, 0.1152], ["W", 0.3384, 0.9949, 0.0547], ["Se", 0.0059, 0.6627, 0.9931], ["Se", 0.0033, 0.6627, 0.1147], ["W", 0.1717, 0.1615, 0.0548], ["Se", 0.8381, 0.829, 0.993], ["Se", 0.8378, 0.828, 0.1149], ["W", 0.3384, 0.4959, 0.0548], ["Se", 0.0056, 0.1626, 0.9941], ["Se", 0.0046, 0.1616, 0.1153], ["W", 0.5046, 0.8286, 0.0549], ["Se", 0.1714, 0.4968, 0.9948], ["Se", 0.1713, 0.4958, 0.1155], ["W", 0.5044, 0.327, 0.0544], ["Se", 0.1725, 0.9958, 0.9937], ["Se", 0.1706, 0.9941, 0.1152], ["W", 0.6714, 0.6629, 0.0539], ["Se", 0.3387, 0.3286, 0.9945], ["Se", 0.3385, 0.3287, 0.1153], ["W", 0.8377, 0.9948, 0.0544], ["Se", 0.5036, 0.6618, 0.9937], ["Se", 0.5055, 0.6619, 0.1153], ["W", 0.6712, 0.1615, 0.0546], ["Se", 0.3381, 0.8283, 0.994], ["Se", 0.3379, 0.8285, 0.1159], ["W", 0.8392, 0.4956, 0.0538], ["Se", 0.5048, 0.1609, 0.9937], ["Se", 0.5048, 0.1618, 0.1155], ["W", 0.0044, 0.8288, 0.0539], ["Se", 0.6712, 0.4949, 0.9934], ["Se", 0.6719, 0.4951, 0.1135], ["W", 0.0046, 0.329, 0.0549], ["Se", 0.6708, 0.9945, 0.9938], ["Se", 0.6718, 0.9953, 0.1155], ["O", 0.0177, 0.8345, 0.8322], ["O", 0.3655, 0.2855, 0.8539], ["Nb", 0.6611, 0.0057, 0.6703], ["O", 0.5473, 0.0949, 0.3533], ["Al", 0.7801, 0.5761, 0.7229], ["O", 0.9388, 0.9882, 0.6206], ["O", 0.8767, 0.034, 0.5229], ["O", 0.627, 0.1181, 0.7089], ["O", 0.2931, 0.4274, 0.7898], ["O", 0.0552, 0.5473, 0.5175], ["O", 0.8428, 0.578, 0.4763], ["O", 0.9909, 0.9081, 0.4654], ["O", 0.0976, 0.794, 0.5572], ["O", 0.1118, 0.1254, 0.3664], ["Nb", 0.852, 0.7377, 0.4558], ["Al", 0.3187, 0.3655, 0.7338], ["O", 0.7297, 0.0734, 0.4211], ["O", 0.1738, 0.703, 0.862], ["O", 0.4855, 0.8068, 0.6785], ["O", 0.7783, 0.8544, 0.8079], ["O", 0.3322, 0.9602, 0.5099], ["O", 0.627, 0.4982, 0.5816], ["O", 0.4928, 0.9765, 0.6256], ["O", 0.5254, 0.1806, 0.7916], ["O", 0.3396, 0.3393, 0.6148], ["O", 0.3032, 0.9921, 0.8474], ["O", 0.8317, 0.3144, 0.4686], ["O", 0.9323, 0.2786, 0.5462], ["Nb", 0.4847, 0.0003, 0.5573], ["O", 0.4687, 0.6705, 0.2424], ["Al", 0.9969, 0.5764, 0.2757], ["Nb", 0.483, 0.3276, 0.5949], ["O", 0.1409, 0.056, 0.5413], ["Nb", 0.0559, 0.4305, 0.5719], ["Nb", 0.0721, 0.5912, 0.675], ["O", 0.4875, 0.6108, 0.6177], ["O", 0.4223, 0.1475, 0.4415], ["Nb", 0.2718, 0.2832, 0.3021], ["O", 0.2428, 0.6005, 0.6354], ["Al", 0.6918, 0.069, 0.3569], ["O", 0.2359, 0.4061, 0.9011], ["O", 0.6309, 0.8966, 0.3433], ["Nb", 0.0275, 0.2754, 0.6918], ["O", 0.0118, 0.4488, 0.3061], ["O", 0.1127, 0.2732, 0.2801], ["O", 0.7811, 0.6457, 0.7789], ["O", 0.4194, 0.2948, 0.7455], ["Al", 0.3075, 0.4812, 0.6247], ["Al", 0.1637, 0.8311, 0.8289], ["O", 0.9744, 0.8865, 0.308], ["O", 0.0581, 0.5992, 0.2175], ["O", 0.0581, 0.6961, 0.3234], ["Al", 0.0298, 0.0635, 0.492], ["Al", 0.8173, 0.9944, 0.5823], ["O", 0.717, 0.7549, 0.4203], ["Nb", 0.3996, 0.0211, 0.3935], ["O", 0.1013, 0.3367, 0.629], ["O", 0.9727, 0.8779, 0.7239], ["O", 0.6332, 0.641, 0.3166], ["O", 0.7779, 0.737, 0.521], ["O", 0.9219, 0.7677, 0.6277], ["Nb", 0.191, 0.9364, 0.7194], ["O", 0.8587, 0.1359, 0.6999], ["Al", 0.3262, 0.5359, 0.5014], ["Al", 0.0915, 0.7269, 0.3887], ["O", 0.9741, 0.4938, 0.6193], ["O", 0.3665, 0.494, 0.6904], ["Al", 0.3506, 0.7854, 0.6363], ["Al", 0.6598, 0.6872, 0.8024], ["O", 0.2633, 0.1175, 0.2969], ["Nb", 0.5477, 0.675, 0.6887], ["Nb", 0.3221, 0.1394, 0.5012], ["O", 0.3699, 0.0486, 0.7108], ["O", 0.2538, 0.4192, 0.4548], ["O", 0.424, 0.8913, 0.4207], ["O", 0.2092, 0.7817, 0.6693], ["O", 0.9874, 0.5348, 0.4084], ["O", 0.9251, 0.7258, 0.3896], ["Nb", 0.0609, 0.9159, 0.5978], ["O", 0.5518, 0.5805, 0.8495], ["O", 0.6373, 0.0502, 0.5201], ["Al", 0.9274, 0.4907, 0.4675], ["Nb", 0.1995, 0.7576, 0.5136], ["O", 0.3489, 0.8019, 0.5679], ["O", 0.4125, 0.4092, 0.265], ["Nb", 0.5476, 0.2333, 0.7212], ["Al", 0.0792, 0.5025, 0.3662], ["O", 0.1869, 0.8148, 0.7646], ["Al", 0.9145, 0.7231, 0.3238], ["O", 0.4093, 0.311, 0.5221], ["O", 0.068, 0.344, 0.3739], ["Al", 0.1253, 0.999, 0.334], ["O", 0.3585, 0.6424, 0.8606], ["O", 0.3214, 0.3619, 0.3652], ["Nb", 0.6233, 0.6636, 0.5602], ["O", 0.7113, 0.6561, 0.684], ["O", 0.5403, 0.6561, 0.755], ["O", 0.8222, 0.1659, 0.3198], ["Al", 0.5436, 0.5782, 0.2597], ["O", 0.7222, 0.8748, 0.6859], ["O", 0.2012, 0.0609, 0.7708], ["Nb", 0.8161, 0.1488, 0.4783], ["Al", 0.9098, 0.8303, 0.7883], ["O", 0.1394, 0.7701, 0.4533], ["O", 0.6727, 0.5843, 0.2236], ["O", 0.993, 0.1776, 0.4548], ["Al", 0.8592, 0.8414, 0.6729], ["O", 0.0575, 0.4463, 0.7154], ["O", 0.944, 0.6161, 0.7043], ["O", 0.2417, 0.4712, 0.557], ["O", 0.6978, 0.4013, 0.7251], ["O", 0.1501, 0.2407, 0.7201], ["O", 0.2136, 0.9296, 0.3709], ["O", 0.3059, 0.6723, 0.4805], ["O", 0.4449, 0.6509, 0.3951], ["O", 0.4613, 0.1541, 0.5624], ["O", 0.8435, 0.5847, 0.2808], ["O", 0.5283, 0.2714, 0.6518], ["O", 0.4982, 0.6089, 0.5117], ["O", 0.2187, 0.6646, 0.377], ["Al", 0.347, 0.7138, 0.4188], ["O", 0.1989, 0.157, 0.4593], ["O", 0.181, 0.9889, 0.646], ["Nb", 0.3684, 0.4557, 0.8494], ["O", 0.6709, 0.8358, 0.5839], ["Nb", 0.169, 0.2762, 0.4107], ["O", 0.7537, 0.0862, 0.6139], ["Nb", 0.356, 0.1465, 0.8115], ["Al", 0.9857, 0.281, 0.3133], ["Nb", 0.6109, 0.7384, 0.3662], ["H", 0.651, 0.5295, 0.1947], ["H", 0.1341, 0.5866, 0.2122], ["H", 0.7743, 0.5759, 0.2554], ["H", 0.5217, 0.7645, 0.2345], ["H", 0.2779, 0.66, 0.8613], ["H", 0.4336, 0.7229, 0.8472], ["H", 0.0869, 0.6246, 0.8676], ["H", 0.1841, 0.3115, 0.9091]]}, "structure_after_r2scan": {"lattice_angstrom": [[11.424, 0.0, 0.0], [-5.712, 9.894, 0.0], [0.0, 0.0, 27.375]], "sites_fractional": [["W", 0.2028, 0.6904, 0.051], ["Se", 0.8706, 0.3556, 0.9891], ["Se", 0.87, 0.3565, 0.1114], ["W", 0.3699, 0.0226, 0.0503], ["Se", 0.0372, 0.6899, 0.989], ["Se", 0.0353, 0.6902, 0.1113], ["W", 0.2037, 0.1895, 0.0504], ["Se", 0.8695, 0.8562, 0.9887], ["Se", 0.8693, 0.8552, 0.1113], ["W", 0.3697, 0.5228, 0.0504], ["Se", 0.0363, 0.1892, 0.9899], ["Se", 0.0365, 0.1888, 0.1114], ["W", 0.536, 0.8558, 0.0504], ["Se", 0.203, 0.5247, 0.9902], ["Se", 0.2033, 0.5231, 0.1117], ["W", 0.5359, 0.3547, 0.0499], ["Se", 0.2035, 0.0229, 0.9891], ["Se", 0.2026, 0.0221, 0.1112], ["W", 0.7032, 0.69, 0.0497], ["Se", 0.3706, 0.3564, 0.9895], ["Se", 0.3704, 0.356, 0.1114], ["W", 0.8694, 0.0218, 0.0504], ["Se", 0.5356, 0.6892, 0.9891], ["Se", 0.5369, 0.6893, 0.1112], ["W", 0.7033, 0.1896, 0.0503], ["Se", 0.3693, 0.8557, 0.9894], ["Se", 0.37, 0.8566, 0.1118], ["W", 0.8713, 0.5228, 0.0498], ["Se", 0.5364, 0.1885, 0.989], ["Se", 0.5365, 0.1892, 0.1113], ["W", 0.0357, 0.856, 0.0499], ["Se", 0.7034, 0.5223, 0.9889], ["Se", 0.7038, 0.5218, 0.1094], ["W", 0.0366, 0.3563, 0.0506], ["Se", 0.7028, 0.0223, 0.9894], ["Se", 0.7032, 0.0227, 0.1113], ["O", 0.0075, 0.826, 0.8326], ["O", 0.3595, 0.2799, 0.8536], ["Nb", 0.6523, 0.9978, 0.672], ["O", 0.5435, 0.0848, 0.3522], ["Al", 0.7715, 0.5703, 0.724], ["O", 0.9311, 0.9813, 0.623], ["O", 0.8668, 0.0268, 0.5247], ["O", 0.6173, 0.1117, 0.7089], ["O", 0.285, 0.4226, 0.7914], ["O", 0.0428, 0.5392, 0.5185], ["O", 0.8292, 0.5734, 0.476], ["O", 0.968, 0.899, 0.4631], ["O", 0.0922, 0.7853, 0.5595], ["O", 0.0968, 0.1172, 0.3677], ["Nb", 0.8311, 0.7275, 0.4523], ["Al", 0.3093, 0.36, 0.7358], ["O", 0.723, 0.0695, 0.4228], ["O", 0.1678, 0.6994, 0.8644], ["O", 0.4778, 0.8004, 0.6796], ["O", 0.7658, 0.8453, 0.8092], ["O", 0.3237, 0.9481, 0.5091], ["O", 0.6139, 0.4873, 0.5814], ["O", 0.4818, 0.9671, 0.6264], ["O", 0.5202, 0.1772, 0.7922], ["O", 0.3266, 0.3309, 0.6124], ["O", 0.2946, 0.9871, 0.8474], ["O", 0.8182, 0.3077, 0.4723], ["O", 0.9226, 0.2719, 0.548], ["Nb", 0.4726, 0.9891, 0.5583], ["O", 0.487, 0.6659, 0.2729], ["Al", 0.9997, 0.574, 0.2719], ["Nb", 0.4694, 0.3158, 0.5947], ["O", 0.1281, 0.0422, 0.5409], ["Nb", 0.045, 0.4244, 0.574], ["Nb", 0.0658, 0.5873, 0.6772], ["O", 0.4757, 0.6037, 0.6184], ["O", 0.4081, 0.1323, 0.4395], ["Nb", 0.282, 0.2778, 0.3078], ["O", 0.2338, 0.5935, 0.638], ["Al", 0.6926, 0.0672, 0.3581], ["O", 0.2074, 0.3799, 0.8991], ["O", 0.639, 0.8962, 0.3433], ["Nb", 0.0188, 0.2709, 0.6937], ["O", 0.0068, 0.4397, 0.302], ["O", 0.1282, 0.2752, 0.2838], ["O", 0.7673, 0.6362, 0.7802], ["O", 0.4079, 0.286, 0.7464], ["Al", 0.2969, 0.473, 0.6257], ["Al", 0.1543, 0.824, 0.8307], ["O", 0.9692, 0.8725, 0.3079], ["O", 0.0901, 0.6201, 0.219], ["O", 0.0264, 0.6648, 0.3267], ["Al", 0.0173, 0.0536, 0.4924], ["Al", 0.8092, 0.9851, 0.5844], ["O", 0.6899, 0.7366, 0.416], ["Nb", 0.3893, 0.0119, 0.3897], ["O", 0.0932, 0.3316, 0.6307], ["O", 0.9616, 0.8677, 0.7256], ["O", 0.6839, 0.6434, 0.3186], ["O", 0.7613, 0.7292, 0.5192], ["O", 0.9105, 0.7599, 0.6277], ["Nb", 0.1808, 0.9298, 0.722], ["O", 0.8496, 0.1304, 0.7009], ["Al", 0.3143, 0.5297, 0.502], ["Al", 0.0741, 0.7193, 0.3892], ["O", 0.9659, 0.4894, 0.6213], ["O", 0.3589, 0.4841, 0.6906], ["Al", 0.342, 0.7778, 0.6374], ["Al", 0.6455, 0.6781, 0.8042], ["O", 0.2675, 0.1082, 0.3065], ["Nb", 0.5404, 0.6675, 0.6887], ["Nb", 0.3103, 0.1268, 0.4998], ["O", 0.3607, 0.0415, 0.7127], ["O", 0.2421, 0.4086, 0.457], ["O", 0.4114, 0.8834, 0.4189], ["O", 0.2022, 0.7766, 0.6708], ["O", 0.9723, 0.5236, 0.4096], ["O", 0.906, 0.7151, 0.3891], ["Nb", 0.0524, 0.9071, 0.5988], ["O", 0.5367, 0.5734, 0.8513], ["O", 0.6286, 0.0426, 0.5224], ["Al", 0.9136, 0.4844, 0.4687], ["Nb", 0.1876, 0.7477, 0.5131], ["O", 0.3387, 0.7916, 0.5686], ["O", 0.4375, 0.4019, 0.2757], ["Nb", 0.5373, 0.2263, 0.7224], ["Al", 0.0613, 0.502, 0.3628], ["O", 0.1791, 0.8075, 0.7663], ["Al", 0.8808, 0.7019, 0.3207], ["O", 0.3999, 0.2986, 0.5201], ["O", 0.0684, 0.3497, 0.3739], ["Al", 0.112, 0.9874, 0.3369], ["O", 0.3432, 0.6298, 0.8672], ["O", 0.3189, 0.3487, 0.3712], ["Nb", 0.6136, 0.6538, 0.5606], ["O", 0.7036, 0.6497, 0.6841], ["O", 0.5306, 0.6451, 0.7547], ["O", 0.8288, 0.163, 0.3227], ["Al", 0.5671, 0.5689, 0.2659], ["O", 0.7143, 0.8678, 0.6882], ["O", 0.1902, 0.054, 0.7718], ["Nb", 0.8047, 0.1426, 0.4809], ["Al", 0.8969, 0.8204, 0.79], ["O", 0.1192, 0.7588, 0.4549], ["O", 0.672, 0.5978, 0.2172], ["O", 0.983, 0.1729, 0.4567], ["Al", 0.8519, 0.8367, 0.6738], ["O", 0.0508, 0.4421, 0.7173], ["O", 0.9361, 0.6117, 0.7056], ["O", 0.2309, 0.4695, 0.5582], ["O", 0.6873, 0.3952, 0.7243], ["O", 0.1404, 0.235, 0.7219], ["O", 0.1959, 0.9115, 0.3725], ["O", 0.2964, 0.6656, 0.4786], ["O", 0.4325, 0.6451, 0.3868], ["O", 0.4423, 0.1389, 0.5635], ["O", 0.8493, 0.5841, 0.2685], ["O", 0.5124, 0.263, 0.6524], ["O", 0.4853, 0.6017, 0.5135], ["O", 0.2037, 0.6599, 0.3773], ["Al", 0.337, 0.7049, 0.416], ["O", 0.1851, 0.1444, 0.4595], ["O", 0.1689, 0.9806, 0.6482], ["Nb", 0.3532, 0.4461, 0.8521], ["O", 0.6664, 0.8248, 0.5877], ["Nb", 0.1534, 0.2685, 0.412], ["O", 0.7427, 0.0752, 0.6151], ["Nb", 0.3489, 0.1414, 0.8121], ["Al", 0.9921, 0.2787, 0.3131], ["Nb", 0.5993, 0.7272, 0.3577], ["H", 0.6419, 0.5602, 0.1853], ["H", 0.1572, 0.5952, 0.2125], ["H", 0.7909, 0.5806, 0.241], ["H", 0.516, 0.7503, 0.2565], ["H", 0.2662, 0.6542, 0.8665], ["H", 0.4285, 0.7131, 0.8677], ["H", 0.0933, 0.6449, 0.8858], ["H", 0.1433, 0.2842, 0.8996]]}, "definitions": "The barrier for holes is the channel's valence edge less the insulator's, and that for electrons is the insulator's conduction edge less the channel's. By our own rule, the glass's valence edge passes over one filled level for every 20 anions, which in oxides usually puts it 0.2 to 0.7 eV under the highest, and with nitrogen can put it further. Its conduction edge passes over up to as many empty levels that are spread over fewer than ten atoms.", "run_times": ["r²SCAN and HSE06 on the channel in our DFT code, 2 runs (3 to 12 atoms): 24 to 45 s each on 16 vCPUs (AMD EPYC, Intel Xeon).", "melt, quench and vibrations of the glass with PET-MAD, 6 runs (108 atoms): 1,263 to 2,820 s each on 4 vCPUs (AMD EPYC, Intel Xeon).", "r²SCAN relaxation of the glass in our DFT code, 6 runs (108 atoms): 169 to 514 s each on 16 vCPUs (AMD EPYC, Intel Xeon).", "levels of the glass in our DFT code, once with HSE06 and twice with dielectric-dependent PBE0, 6 runs (108 atoms): 266 to 486 s each on 16 vCPUs (AMD EPYC, Intel Xeon).", "melt and quench of the film with PET-MAD, 16 runs (138 atoms): 1,612 to 2,773 s each on 4 vCPUs (AMD EPYC).", "relaxation of the sheet on the film with PET-MAD and D3, 16 runs (174 atoms): 408 to 718 s each on 4 vCPUs (AMD EPYC).", "r²SCAN+rVV10 relaxation of the stack in our DFT code, 16 runs (174 atoms): 78 to 182 s each on 16 vCPUs (AMD EPYC)."]}